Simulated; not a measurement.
{"formula": "Hf3Fe2Au", "space_group": "P4/mmm", "property": "electric field gradients and quadrupole couplings", "method": {"name": "r²SCAN", "program": "dft", "known_error": "These runs use the DFT code's usual PAW data, as the ground state did."}, "notes": ["The gradients are for atoms at rest. Vzz is the tensor's principal value of largest size. A coupling is the size of eQVzz/h, for the isotope's tabulated quadrupole moment Q (Stone, IAEA, INDC(NDS)-0833, 2021). A site's number counts its element's sites in the structure's order.", "Spin–orbit coupling is left out, which can move the gradients at and beside Hf and Au. In our tests it moved some heavy elements' by next to nothing, and Bi's in Bi₂Se₃ by over half.", "The gradients are those of the magnetic state, whose order, uneven filling of the orbitals or slight distortion can give a site a gradient or an asymmetry that the structure's symmetry forbids. Where it makes a site's atoms differ, the largest is given. An NQR line leaves out the hyperfine field of that order, which would split it.", "The remaining notes are on the crystal's structure and ground state.", "r²SCAN puts the magnetic metals Cr, Fe and Co too low in energy beside many of their compounds, so one that has been made can seem unstable, most of all where that element is among its competing phases.", "r²SCAN can give a metal moments that are too large, or that the real one lacks, and can choose the wrong order."], "caution": "Some of these results are doubtful; see the notes after them.", "structure": {"cell": {"a": 3.197, "c": 10.014}, "sites": [["Hf", "1a", 0, 0, 0], ["Hf", "2g", 0, 0, 0.3098], ["Fe", "2h", 0.5, 0.5, 0.1622], ["Au", "1d", 0.5, 0.5, 0.5]], "relaxed_in": "r²SCAN", "starting_structure": "a calculated one from the Alexandria database"}, "values": {"sites": {"Hf1": {"Vzz_1e21_V_per_m2": -5.7, "asymmetry": 0.0, "isotope": "177Hf", "quadrupole_coupling_size_MHz": 465, "highest_NQR_line_MHz": 99.6}, "Hf2": {"Vzz_1e21_V_per_m2": 5.57, "asymmetry": 0.0, "isotope": "177Hf", "quadrupole_coupling_size_MHz": 454, "highest_NQR_line_MHz": 97.3}, "Fe": {"Vzz_1e21_V_per_m2": 1.35, "asymmetry": 0.0}, "Au": {"Vzz_1e21_V_per_m2": -19.7, "asymmetry": 0.0, "Vzz_axis": "along c", "isotope": "197Au", "quadrupole_coupling_size_MHz": 260, "highest_NQR_line_MHz": 130}}}, "ground_state": {"method": "r²SCAN", "program": "dft", "energy_above_hull_meV_per_atom": 91, "magnetic_order": "antiferromagnetic"}, "notes_on_the_results": {"notes": ["By Löwdin's projections in the DFT code, Au's d orbitals hold 9.53 electrons, and dxy + dx²−y² − (dxz + dyz)/2 − dz² is +0.02, with z along the axis of Vzz. These counts move charge from anions to cations, so they compare only between sites with like neighbours, and to about 0.03 electron. A positive imbalance makes Vzz more positive, but uneven p orbitals, which aren't counted, often outweigh it.", "The gradient at Au is less sure than the known error says. Those of linear gold(I) were 11 to 38% too small, and those of square-planar gold(III) up to 1.9 mm/s off, most of all where the measured one is near zero.", "At Hf1, Hf2 and Fe, a coarser mesh of k-points may change the gradient by up to a quarter, or by 0.04 × 10²¹ V/m² where it is small."]}, "run_times": {"this_property": ["r²SCAN single point with electric field gradients (12 atoms, 900 k-points, spin-polarised): 1.7 min on 16 vCPUs (Intel Xeon).", "r²SCAN single point with electric field gradients on a coarser k-mesh as a check (12 atoms, 484 k-points, spin-polarised): 2.1 min on 4 vCPUs (Intel Xeon).", "r²SCAN single point (12 atoms, 484 k-points, spin-polarised): 38 s on 16 vCPUs (AMD EPYC).", "Together these used 46 vCPU-minutes."]}}